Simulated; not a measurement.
{"formula": "ThB6", "space_group": "Pm-3m", "property": "plasma frequency and Fermi velocity", "method": {"name": "r²SCAN", "program": "The DFT code and BoltzTraP2 26.3.1", "known_error": "In our tests on 28 metals, its plasma frequencies missed the measured ones by 13% in the median and were mostly too high, most of all in the magnets Fe and FeSn, at 1.7 and 2.6 times the measured."}, "notes": ["BoltzTraP2 interpolated the bands from 110 irreducible k-points. The sums over the Fermi surface are at 300 K, without spin–orbit coupling. The plasma frequency is Drude's, unscreened. All electrons are taken to have one mean free path λ, which isn't calculated. Correlations that make electrons heavier are left out."], "values": {"plasma_frequency_eV": 6.58, "rms_fermi_velocity_1e5_m_per_s": 9.02, "resistivity_times_mean_free_path_1e-16_ohm_m2": 10.5}, "structure": {"cell": {"a": 4.108}, "sites": [["Th", "1a", 0, 0, 0], ["B", "6f", 0.1976, 0.5, 0.5]], "relaxed_in": "r²SCAN", "starting_structure": "a calculated one from the Materials Project"}, "ground_state": {"method": "r²SCAN", "program": "dft", "energy_above_hull_meV_per_atom": 0, "magnetic_order": "none"}, "run_times": {"this_property": ["r²SCAN single point with band energies, 3 runs (7 atoms, 686 k-points): from 6 s (bands at 56 k-points) to 10 s (bands at 320 k-points) on 4 vCPUs (AMD EPYC), summing to 23 s.", "BoltzTraP2, band interpolation and Boltzmann transport, 2 runs (7 atoms, 3 bands): 6 s (56 irreducible k-points) and 6 s (110 irreducible k-points) on 4 vCPUs (AMD EPYC).", "Together these used 2.3 vCPU-minutes."]}}